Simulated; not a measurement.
{"fragment": "CH3NH2", "formula": "CH5N", "face": "ε-TaN(10-11)", "about": "Part of a network of reactions for the thermal atomic layer deposition of TaN on itself. The slab was cut from the crystal at rev-vdW-DF2's lattice (a = 5.210, c = 2.913 Å), and is 9.2 Å thick, with its lowest 58% of atoms held and N outermost. In rev-vdW-DF2 it had the lowest surface energy of 12 endings with the film's own formula, of 4 low-index faces that aren't polar, each in its smallest cell. In rev-vdW-DF2's tests of this slab with Cl, CO and an adatom, a finer k-mesh than the energies' moved an energy of adsorption by up to 0.02 eV (0.7%), a wider cell (where the site was the same) by 0.006 eV (0.3%), and more held layers by 0.03 eV (1.1%), where the percentages are of those energies' mean size. Vibrations are taken on a rigid slab, so by the reduced mass the stretch of a bond to one of its N, other than H's, can be a quarter or more too low. The film is taken to be this form of the crystal, though it may grow in another, or be amorphous.", "method": "Plane-wave PAW DFT. rev-vdW-DF2 made the structures and vibrations, from starts that learned potentials proposed, and r²SCAN+rVV10, optB88-vdW and RPBE are single points on those structures. optB88-vdW is close kin to rev-vdW-DF2, so their agreement shows little, and RPBE has no dispersion, so it binds large fragments too weakly. A star marks what is adsorbed. Each fragment is alone in its cell on a clean face, where a film that grows is crowded and rough. Energies are electronic, with no zero-point energy unless they say so. The slab is Ta48N48, with its lowest 56 atoms held, in a cell of 1.12 nm² by 25 Å, with a dipole correction. Its k-mesh is 2×2 shifted for structures and 3×3 shifted for energies, which are extrapolated from a Gaussian smearing of 0.2 eV. Each energy had a search for lower electronic states. rev-vdW-DF2's also tested for a magnet, and the other methods have spin only where it found one. Free molecules and solids were relaxed in rev-vdW-DF2 too, in cells and meshes of their own, and each method has one cutoff for them and the slab. Atoms count as bonded within 1.22 times the sum of their covalent radii plus 0.1 Å, and hollows of different stacking aren't told apart. Wavenumbers are with the slab held still, so by the reduced mass the stretch of a bond to one of its atoms is too low, by up to about half where that atom is much the lighter.", "search": "The learned potential PET-MAD relaxed 40 starts, which were made by docking it at random sites. It then tried 16 changes to the lowest. Another learned potential relaxed 96 more starts. DFT relaxed 5 of the proposed structures.", "known_errors": ["Against 9 binding energies of H, O and small molecules on Ru, Rh and Ir, derived from measurements, the mean absolute error was 0.33 eV (29% of the mean size) in rev-vdW-DF2, 0.49 (43%) in r²SCAN+rVV10, 0.33 (29%) in optB88-vdW and 0.29 (25%) in RPBE. In rev-vdW-DF2, all of them were too strong. RPBE's error is mostly that of NH₃ and two alkanes, which it binds too weakly or not at all. In rev-vdW-DF2, 7 differences between them of over 0.2 eV (0.61 on average) were 25% off, and 100% had the right sign. So rev-vdW-DF2 missed our pass mark (0.2 eV and 25%, with differences under 50% off and 85% right in sign). Trends between faces are barely tested. No measured case had a halogen, a precursor or a large ligand, or was on Mo or a compound.", "A random 75 early fragments were searched again, about three times as hard and from another seed. In rev-vdW-DF2 that found a state over 0.1 eV lower (3% of a mean formation energy) in 6 of them, by at most 0.8 eV. The larger ones among them had had about 50 to 65 starts on PET-MAD, where later ones have 112."], "adsorption_energy_eV": {"reaction": "CH3NH2(g) → CH3NH2*", "rev-vdW-DF2": -1.88, "r²SCAN+rVV10": -2.04, "optB88-vdW": -1.93, "RPBE": -1.25, "range": "0.79 eV, 45% of their mean size (0.16 eV without RPBE)", "signs": "agree"}, "formation_energy_eV": {"reaction": "CH4(g) + NH3(g) → CH3NH2* + H2(g)", "rev-vdW-DF2": -0.85, "r²SCAN+rVV10": -0.89, "optB88-vdW": -0.91, "RPBE": -0.09, "range": "0.82 eV, 120% of their mean size (0.06 eV without RPBE)", "signs": "agree"}, "desorption": {"about": "Whole, by detailed balance with an ideal gas, assuming that every collision sticks with no barrier, on 15 sites a nm². It may react sooner. The adsorbate's atoms vibrate harmonically on a rigid slab, with imaginary modes and those under 50 cm⁻¹ raised to that, which understates the entropy of what is loosely bound.", "°C": [200, 300, 400], "rev-vdW-DF2_zero_point_change_on_adsorbing_eV": 0.09, "free_energy_of_adsorption_at_10_Pa_eV": {"rev-vdW-DF2": [-0.63, -0.39, -0.15], "r²SCAN+rVV10": [-0.79, -0.55, -0.31], "optB88-vdW": [-0.68, -0.44, -0.2], "RPBE": [0.0, 0.24, 0.48]}, "log10_rate_constant_per_s": {"rev-vdW-DF2": [-2.6, 0.7, 3.0], "r²SCAN+rVV10": [-4.2, -0.7, 1.8], "optB88-vdW": [-3.1, 0.3, 2.6], "RPBE": [4.2, 6.3, 7.7], "range": [8.4, 7.0, 5.9], "range_without_RPBE": [1.6, 1.4, 1.2]}}, "in_rev-vdW-DF2": {"bonded": "N to 1 Ta", "bonds_to_the_slab_Å": {"N5–Ta(s)": [2.28]}, "own_bonds_Å": {"C1–H2": 1.1, "C1–H3": 1.1, "C1–H4": 1.1, "C1–N5": 1.49, "N5–H6": 1.03, "N5–H7": 1.03}, "bader_charge_e": 0.06, "bader_charges_e": {"C1": 0.29, "H2": 0.02, "H3": 0.01, "H4": 0.05, "N5": -1.08, "H6": 0.39, "H7": 0.38}, "work_function_eV": {"clean": 4.28, "with_it": 3.44}, "d_band_centre_of_the_bonded_atoms_when_clean_eV": 0.78, "largest_move_of_a_slab_atom_Å": 0.08, "wavenumbers_cm-1": "52 72 104 196 210 363 589 960 978 1010 1196 1289 1403 1439 1450 1573 2942 3016 3048 3287 3386", "poses_and_their_eV_above_it_on_the_structures_mesh": [["N to 1 Ta", 0.0], ["N to 1 Ta", 0.05]], "structure_Å": "C1 0.00 0.00 2.52; H2 -0.64 0.78 2.08; H3 -0.35 -0.23 3.54; H4 1.03 0.38 2.54; N5 -0.05 -1.20 1.64; H6 -1.02 -1.55 1.57; H7 0.50 -1.97 2.06; Ta(s) 0.70 -0.96 -0.49"}, "run_times": ["a search for a fragment's poses with the learned potential PET-MAD (103 atoms): 182 s on 16 vCPUs (AMD EPYC).", "relaxations with a learned potential, and not DFT (103 atoms): 17 s on one shared H100.", "rev-vdW-DF2 relaxation of a slab, 6 runs (96 to 103 atoms): 72 to 304 s each on 16 vCPUs (AMD EPYC).", "rev-vdW-DF2 single point on a slab, with a search for lower electronic states, 3 runs (96 to 103 atoms): 51 to 2,287 s each on 16 vCPUs (Intel Xeon).", "r²SCAN+rVV10 single point on a slab, with a search for lower electronic states, 2 runs (96 to 103 atoms): 246 to 514 s each on 16 vCPUs (AMD EPYC, Intel Xeon).", "optB88-vdW single point on a slab, with a search for lower electronic states, 2 runs (96 to 103 atoms): 78 to 106 s each on 16 vCPUs (AMD EPYC).", "RPBE single point on a slab, with a search for lower electronic states, 2 runs (96 to 103 atoms): 109 to 153 s each on 16 vCPUs (Intel Xeon).", "rev-vdW-DF2 force constants of an adsorbate by finite differences in the DFT code, 2 runs (103 atoms): 487 to 1,305 s each on 16 vCPUs (AMD EPYC, Intel Xeon)."]}